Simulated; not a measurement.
{"formula": "K4NiF6", "space_group": "R-3c", "property": "relaxed structure and formation energy", "method": {"name": "r²SCAN+U (U = 2.4 eV on Ni)", "program": "dft", "known_error": "On oxides and halides with a U in our tests, it missed measured formation enthalpies by 0.03 eV per atom and volumes by 1% on average. Its competing phases and elements may have used any of our builds. Put on one zero, their energies agreed within 0.13 meV per atom in nine of ten, but about one magnetic run in fifty ended in another state."}, "notes": ["A learned potential took the relaxation's first steps, and DFT finished it. No distortion of lower symmetry was looked for, except any that an order of spins or orbitals brings, so the crystal may be unstable against one.", "The hull is built from a list of measured and predicted phases of these elements, in the same method. Most of those were relaxed by a learned potential and then loosely by DFT, which in a few left the potential's cell as it was.", "The energies of the metals with a U, and of O₂, F₂ and Cl₂, each have a shift that is fitted to measured formation enthalpies.", "In our tests on fluorides of Cr and Co, the method favoured the metal's higher valence by about 0.2 eV per metal atom, which bears on the energy above the hull.", "A label such as K1 counts that element's sites, in the structure's order.", "The formation energy is relative to bcc K, Ni's fitted energy and F₂'s fitted energy.", "Our list of phases has no other structure of this formula, so none was compared.", "In our tests on five chlorides and bromides, the gap in r²SCAN with a U was up to 1.5 eV too narrow. We have tested no fluoride, whose gap may be several eV too narrow.", "r²SCAN+U can choose the wrong magnetic order, or give one to a crystal that really has none."], "caution": "Some of these results are doubtful; see the notes after them.", "values": {"formation_energy_eV_per_atom": -2.818, "energy_above_hull_meV_per_atom": 11, "band_gap_eV": 5.45, "gap_is_direct": true, "least_direct_gap_eV": 5.45, "density_g_per_cm3": 3.05, "volume_Å3_per_atom": 16.3, "magnetic_order": "ferromagnetic", "kind_of_order_is_decided_in_this_method": false, "net_moment_μB_per_formula_unit": 2.0, "dimensions_of_bonding": 3, "is_polar": false, "nearest_neighbours_Å": {"Ni–F": 2.03, "K–F": 2.56}, "neighbours": {"K1": "6 F at 2.56 Å", "K2": "8 F (2 at 2.69, 2 at 2.70 and 4 at 2.80 Å)", "Ni": "6 F at 2.03 Å [NiF₆ octahedron]", "F": "1 Ni at 2.03 Å and 5 K at 2.56 to 2.80 Å"}, "shortest_distances_of_other_pairs_Å": {"K–Ni": 3.13, "K–K": 3.65}, "lowest_mixture_of_other_formulas": [{"formula": "K2NiF4", "space_group": "I4/mmm", "share_of_atoms": 0.636, "formation_energy_eV_per_atom": -2.765, "structure_is_from": "the Materials Project"}, {"formula": "KF", "space_group": "Fm-3m", "share_of_atoms": 0.364, "formation_energy_eV_per_atom": -2.939, "structure_is_from": "the Materials Project"}], "energy_above_that_mixture_meV_per_atom": 11}, "structure": {"cell": {"a": 9.967, "c": 12.504}, "sites": [["K", "6a", 0, 0, 0.25], ["K", "18e", 0.3664, 0, 0.25], ["Ni", "6b", 0, 0, 0], ["F", "36f", 0.0234, 0.177, 0.4058]], "relaxed_in": "r²SCAN+U (U = 2.4 eV on Ni)", "before_relaxation": {"source": "a calculated one from the Alexandria database", "space_group": "R-3c", "cell": {"a": 10.166, "c": 12.643}, "sites": [["K", "6a", 0, 0, 0.25], ["K", "18e", 0.3657, 0, 0.25], ["Ni", "6b", 0, 0, 0], ["F", "36f", 0.0245, 0.1765, 0.4057]]}}, "notes_on_the_results": {"notes": ["The lowest orders that were compared lie within 1 meV per magnetic atom of each other, so in this method the crystal would order only below about 10 K, if at all, unless other pairs of spins couple more strongly.", "The relaxed crystal is itself among the listed phases, one from Alexandria.", "The magnetic order is undecided, since the lowest states are too close to rank with confidence.", "Occupations of the d shells' natural orbitals, out of 1 for each spin, with U = 2.4 eV on Ni: Ni, majority 1.00 × 5 and minority 1.00 × 3, 0.11 × 2.", "The band gap is direct, at Γ. Both edges of the gap belong to the minority spin. The valence bands are as high at the zone-boundary point k = (0, 0.5, 1), to within 0.01 eV. Here k is in the reciprocal axes of the conventional cell."]}, "run_times": {"relaxation_and_ground_state": ["The learned potential PET-OMat, first guess at the structure, which DFT may not use (22 atoms): 9 s on 4 vCPUs (AMD EPYC).", "r²SCAN+U single point, 5 runs (spin-polarised): from 8 s (22 atoms, 3×3×3 k-mesh, light settings) to 27 s (44 atoms, 2×2×2 k-mesh, light settings) on 4 vCPUs, summing to 66 s.", "r²SCAN+U single point, 5 runs (spin-polarised): from 8 s (44 atoms, 8 k-points, light settings) to 11 s (22 atoms, 108 k-points) on 16 vCPUs (AMD EPYC), summing to 46 s.", "r²SCAN+U relaxation (22 atoms, 32 k-points, spin-polarised, 6 steps): 9 s on 16 vCPUs (AMD EPYC).", "r²SCAN+U single point (22 atoms, 3×3×3 k-mesh, light settings): 10 s on 4 vCPUs (AMD EPYC).", "r²SCAN+U single point with band energies, 2 runs (22 atoms, 108 k-points, spin-polarised): 15 s (bands at 42 k-points) and 37 s (bands at 28 k-points) on 16 vCPUs.", "Together these used 34 vCPU-minutes."]}}